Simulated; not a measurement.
{"formula": "La2Ti2O7", "space_group": "P2_1", "property": "the paramagnet's gap, local moments and mass enhancement, from its d electrons' repulsion", "method": {"name": "DFT+DMFT, starting from the crystal as relaxed in r²SCAN", "program": "w2dynamics 1.1.5; Quantum ESPRESSO 7.5; TRIQS 4.0.2", "settings": {"double_counting": "following", "bands": "pbesol", "kelvin": 600, "anion_u": true}, "run_in": "PBEsol+DMFT at 600 K", "by_quantity": ["band gap: PBEsol+DMFT at 600 K, paramagnetic"], "in_general": "Dynamical mean-field theory solves open d shells' density–density repulsion by quantum Monte Carlo, without magnetic order, spin–orbit coupling or correlations between atoms. It starts from DFT, with a fixed U lowering anions' p levels. U is from linear response (±0.5 eV), and J 70% of the atom's. Gaps are mostly within 1 eV of measurement (Fe₂O₃'s is nearly doubled), γ within about threefold. Some Mott insulators stay metallic. This calculation starts from PBEsol's bands. In our tests its gaps on r²SCAN's and PBEsol's bands differed by up to about 0.8 eV, either way. On r²SCAN's its γ was lower in 9 of 10 metals, typically by 15%, and so further below measurement in 8. On r²SCAN's bands over a third of the high-spin oxides of Mn, Fe and Co didn't settle, and so got no values. On PBEsol's, the fluoride MnF₂'s gap is 2 to 4 eV too narrow. Quantum ESPRESSO gives the bands and U. TRIQS gives the orbitals and lattice sums, and w2dynamics the Monte Carlo, which TRIQS repeats. Our own scripts run the loop, fit the self-energy, and derive gaps, masses and γ.", "caveats": ["A broad band may give none, though it holds many states. The gap is found from a self-energy that is continued from imaginary frequencies, so gaps that differ by under about 0.4 eV may differ only by noise.", "Hund's coupling, the double counting and the use of a U on anions were chosen here to suit measured gaps, masses and heat capacities, perhaps including this crystal's."]}, "caution": "Some of these results are doubtful; see the notes after them.", "structure": {"cell": {"a": 7.784, "b": 5.564, "c": 13.078, "beta": 98.57}, "sites": [["La", "2a", 0.1474, 0, 0.0819], ["La", "2a", 0.2267, 0.5906, 0.4026], ["La", "2a", 0.2792, 0.0963, 0.6148], ["La", "2a", 0.3505, 0.5429, 0.8894], ["Ti", "2a", 0.0318, 0.5845, 0.6193], ["Ti", "2a", 0.0775, 0.0533, 0.8225], ["Ti", "2a", 0.4168, 0.5491, 0.1741], ["Ti", "2a", 0.4726, 0.0858, 0.379], ["O", "2a", 0.0334, 0.3308, 0.5178], ["O", "2a", 0.0297, 0.8959, 0.686], ["O", "2a", 0.0864, 0.7929, 0.9076], ["O", "2a", 0.1033, 0.3861, 0.7266], ["O", "2a", 0.1216, 0.2734, 0.9303], ["O", "2a", 0.1741, 0.6319, 0.1952], ["O", "2a", 0.2233, 0.0508, 0.3924], ["O", "2a", 0.2733, 0.6612, 0.5932], ["O", "2a", 0.3274, 0.0217, 0.8084], ["O", "2a", 0.3834, 0.2782, 0.1028], ["O", "2a", 0.4033, 0.7633, 0.0611], ["O", "2a", 0.4381, 0.4001, 0.3154], ["O", "2a", 0.476, 0.3302, 0.5197], ["O", "2a", 0.4897, 0.8919, 0.2704]], "relaxed_in": "r²SCAN", "starting_structure": "a measured one from the Crystallography Open Database"}, "values": {"paramagnet's_state_by_DMFT_(insulator_semimetal_bad_metal_damped_metal_or_Fermi_liquid)": "insulator", "paramagnet's_gap_by_DMFT_in_eV": 4.1, "magnetic_ions'_share_of_the_states_at_the_poorer_edge_of_the_gap_by_DMFT_taken_as_0_if_there_is_no_gap_or_a_wide_band_sets_it_in_%": 0, "mass_enhancement_by_DMFT": null, "electronic_heat_capacity_coefficient_γ_by_DMFT_per_formula_unit_in_mJ/(mol_K²)": null, "paramagnet's_largest_lasting_local_moment_along_one_axis_by_DMFT_in_μB": 0.0, "largest_instantaneous_local_moment_along_one_axis_by_DMFT_in_μB": 1.18}, "notes_on_the_results": {"notes": ["The paramagnet is an insulator, with a gap of 4.1 eV, where the bands have a gap of 3.6 eV. In their nearest 0.5 eV, the main bodies of states are 0% Ti1 d, 0% Ti2 d, 1% Ti3 d and 0% Ti4 d on the filled side and 42% Ti1 d, 7% Ti2 d, 4% Ti3 d and 35% Ti4 d on the empty one. They begin 0.2 eV further apart than the gap's edges, so the few states that set it may be of another kind.", "Ti1's d shell holds 1.55 electrons with its share of the bonds (1.80 in the bands), and that number fluctuates by ±0.94. Electrons in each orbital, lowest level first (x lies along a, and z at right angles to a and b): t₂g 0.23; t₂g 0.26; t₂g 0.28; eg 0.39; eg (dyz) 0.40.", "Ti1's moment is 1.18 μB at any instant, as a root mean square along one axis, and 0.00 μB of that lasts rather than being screened. Its d states peak at about −5.0, +2.7 and +4.3 eV from the middle of the gap.", "Ti2's d shell holds 1.55 electrons with its share of the bonds (1.80 in the bands), and that number fluctuates by ±0.94. Electrons in each orbital (x lies along a, and z at right angles to a and b): t₂g (dxy) 0.24; t₂g (dxz) 0.25; t₂g 0.27; eg 0.39; eg 0.41.", "Ti2's moment is 1.18 μB at any instant, as a root mean square along one axis, and 0.00 μB of that lasts rather than being screened. Its d states peak at about −4.5, +3.1 and +5.7 eV from the middle of the gap.", "Ti3's d shell holds 1.57 electrons with its share of the bonds (1.81 in the bands), and that number fluctuates by ±0.94. Electrons in each orbital, lowest level first: 0.23; 0.26; 0.28; 0.39; 0.40.", "Ti3's moment is 1.18 μB at any instant, as a root mean square along one axis, and 0.03 μB of that lasts rather than being screened. Its d states peak at about −4.5, +3.3 and +5.2 eV from the middle of the gap.", "Ti4's d shell holds 1.55 electrons with its share of the bonds (1.80 in the bands), and that number fluctuates by ±0.94. Electrons in each orbital, lowest level first: 0.22; 0.26; 0.28; 0.38; 0.40.", "Ti4's moment is 1.18 μB at any instant, as a root mean square along one axis, and 0.02 μB of that lasts rather than being screened. Its d states peak at about −4.9, +2.8 and +4.4 eV from the middle of the gap. Peaks that lie over 1 eV away are rough, and may merge. A broad band may give none, though it holds many states. The gap is found from a self-energy that is continued from imaginary frequencies, so gaps that differ by under about 0.4 eV may differ only by noise."], "on_the_method": {"caveats": ["In their nearest 0.5 eV, the main bodies of states are 0% Ti1 d, 0% Ti2 d, 1% Ti3 d and 0% Ti4 d on the filled side and 42% Ti1 d, 7% Ti2 d, 4% Ti3 d and 35% Ti4 d on the empty one. They begin 0.2 eV further apart than the gap's edges, so the few states that set it may be of another kind."]}}, "run_times": {"this_calculation": ["Quantum ESPRESSO, DFPT@PBEsol linear-response Hubbard U with its ground state, 2 runs (44 atoms, coarse k- and q-meshes): 42 min (3 perturbed atoms) and 56 min (4 perturbed atoms) on 16 vCPUs (Intel Xeon)."]}}